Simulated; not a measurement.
{"defect": "a vacancy of O", "place": "3.1 Å into the amorphous SiO₂ from interface 1, 4H-SiC(1-100) under SiO₂", "stack": "SiO₂ on 4H-SiC(1-100)", "series": ["the O vacancy in a stack of SiO₂ on 4H-SiC(1-100), by its depth at interface 1, 4H-SiC(1-100) under SiO₂"], "model": "The clean cell has 265 atoms and is 12.3 × 10.1 Å in the plane. It repeats 13 Å of 4H-SiC and 12 Å of amorphous SiO₂, with no vacuum. In the plane the 4H-SiC has r²SCAN's lattice constant (a = 3.078 Å). The film is one small, fully bonded network of about 2.2 g/cm³, which stands in for the glass. Interface 1 has seven Si–O, four C–Si and three C–O bonds to the film. Interface 2 has seven Si–O, five C–Si and two C–O bonds to the film. The cell is one of 48 networks that were annealed by switching bonds under a model of springs, with four H atoms on chosen sorts of site. The learned potential PET-MAD relaxed the lowest, and r²SCAN chose among eight for a low energy, a clean gap, a small field in the channel and a usual density. The cell was aged until 47 anneals and pushes with PET-MAD proposed nothing that r²SCAN put 0.01 eV lower. r²SCAN then relaxed its atoms and its period. A real interface has many local structures, and this is only one.", "method": "Plane-wave PAW DFT in our DFT code, with waves that fade out about a cutoff of 510 eV and end at 561, the one k-point (¼, ¼, ¼) and 0.01 eV of Gaussian smearing. The meta-GGA r²SCAN and the screened hybrid HSE06 each relaxed all the atoms, at a fixed lattice. The learned potential PET-MAD, which knows no charge, relaxed 48 starts near this site and proposed 12 forms. Rough neutral single points, and then the relaxed states' orbitals, suggested which charges could be stable with the Fermi level between about -1.6 and 4.7 eV on HSE06's scale below. No charge past ±4 was tried, nor past ±2 in a cell that differs from the clean one only by an O atom or an added H. r²SCAN relaxed the likeliest forms, and some that were built by rule, with the charge +2, +1 or 0. In each charge that it held, it also relaxed any new form among the lowest two that another learned potential found from those forms and 32 or more distortions. That search had two rounds, whose starts and forms are counted together, repeats included. The second had more and other distortions, and handed up to twice as many forms to r²SCAN. HSE06 relaxed the lowest of them and further starts, with the charge 0. Each charge's lowest state was then solved again, in every functional, with a free spin and a search for lower electronic states. A charge counts only if it stays at the defect. Its periodic images are removed by this study's own solution of Komsa and Pasquarello's model, with a Gaussian charge and a fitted dipole between layers of calculated permittivity, lined up at the far atoms. As a check, HSE06 relaxed each state again in a cell of twice the area, without that search. A layer's band edges are calculated apart, in the same functional on a k-mesh, and lined up by the potential at its inner atoms. They are the bulk material's, and lack a thin layer's confinement, though a monolayer's are those of the lone sheet. A crystal's have r²SCAN's shift from spin–orbit coupling, which nothing else has, and a glass's lie in the tails of its bands. No energy has vibrations or temperature.", "known_errors": "Against 10 measured levels of dangling bonds at Si and SiC under SiO₂, HSE06 was 0.58 eV off on average (28% of the gap). That failed our check, as it did no better between like cases than predicting no change. On Si its +1/0 levels were on average 0.31 eV too low (28%), and its 0/−1 levels 0.13 eV too high (12%). On SiC those of a C adatom over a second-layer C, which may not be the measured centre, were 2.01 eV too high (62%). On the hollow site, which was tried afterwards, its +1/0 level was 0.43 eV too low (13%), and its 0/−1 level 0.92 eV too high (28%). Against 46 measured levels of main-group defects in bulk crystals, placed in the middle of such stacks' channels, HSE06 gave a value for 43, and was 0.13 eV off on average (7% of the gap). That missed our marks, but beat predicting no change between like cases. Against 24 measured levels of transition metals placed likewise, HSE06 was 0.18 eV off on average (13% of the gap). That passed our check. Against 9 measured levels in insulators, which are less surely assigned, HSE06 gave a value for 7, and was 0.54 eV off on average (8% of the insulator's calculated gap), mostly too low. That missed our marks, but beat predicting no change between like cases. Against 36 measured valence offsets at insulators, HSE06 was 0.73 eV off on average (36% of their size), mostly too low. That missed our marks, but beat predicting no change between like cases. HSE06's isotropic hyperfine couplings were a median of 22% from 9 measured ones. That missed our marks, but beat predicting no change between like cases. A 4×4 k-mesh moved r²SCAN's formation energies of seven defects by up to 0.03 eV (about 1%) in a stack on Si that is 12 Å wide, and a Si vacancy's by 0.18 eV (about 5%) in one of 11 Å. The search for forms had one round unless the method says two, and it can miss a lower one, above all in a glass. After one round, a harder search put some charge over 0.1 eV lower in r²SCAN in 18 of 70 random defects, by 0.55 eV on average (19% of those formation energies) and up to 1.3. After two, a third round did so in 8 of 50 others, by 0.47 eV on average (23% of those formation energies) and up to 1.0. A state with fewer than two unpaired electrons had our DFT code's light search for lower electronic states, and its standard one lowered none of 180 such states. In 139 defects, VASP's r²SCAN levels on the same structures differed by 0.02 eV on average (0.8% of the first layer's HSE06 gap).", "notes": ["Other charges were tried only in r²SCAN, which gave none that HSE06 took up. This cell can't show a shallow level.", "The defect may have further levels in its own layer's wider gap, since a charge whose orbital lies in the bands of 4H-SiC can't be kept on it here."], "conventions": "Edges, levels and orbitals count from each functional's own valence edge of 4H-SiC, where that layer comes nearest to the defect. A formation energy has the Fermi level there, and exchanges atoms with O₂ molecules. Atoms keep their numbers in the clean stack. The near atoms' places count from the defect's centre, with z across the layers. Each is at its periodic image nearest that, so a bond may cross the cell's edge. An IAO charge is an atom's charge in our DFT code's intrinsic atomic orbitals.", "the_site_in_the_clean_stack_in_HSE06": {"atoms": [{"atom": "O226", "bonds_angstrom": ["Si 1.624", "Si 1.626"], "bond_angles_degrees": [128.6], "iao_charge": -0.92}], "distances_between_its_neighbours_angstrom": [2.93]}, "band_edges_eV": {"HSE06": {"4H-SiC": {"valence": 0.0, "conduction": 3.13}, "amorphous SiO₂": {"valence": -2.23, "conduction": 5.24}}, "HISS": {"4H-SiC": {"valence": 0.0, "conduction": 3.67}, "amorphous SiO₂": {"valence": -2.56, "conduction": 5.98}}, "TASK": {"4H-SiC": {"valence": 0.0, "conduction": 2.96}, "amorphous SiO₂": {"valence": -2.04, "conduction": 6.46}}, "r²SCAN": {"4H-SiC": {"valence": 0.0, "conduction": 2.6}, "amorphous SiO₂": {"valence": -1.81, "conduction": 4.55}}, "G₀W₀ from HSE06, in the bulk crystal, on HSE06's scale, with no like correction to the defect's levels": {"known_error": "G₀W₀'s edges aren't shown to be better than the hybrids'. It has no vertex terms or vibrations, its gap of Si is 1.41 eV, or 26% over the 1.12 measured at room temperature, and a start from r²SCAN made seven crystals' gaps 6 to 15% narrower.", "4H-SiC": {"valence": -0.68, "conduction": 3.01}}}, "lowest held charges as the Fermi level rises through the gap of 4H-SiC": {"HSE06": ["0"], "HISS": ["0"], "TASK": ["0"], "r²SCAN": ["0"]}, "charge_states": [{"charge": "0", "formation_energy_eV": {"HSE06": 5.7, "HISS": 6.15, "r²SCAN": 5.85}, "in_HSE06": {"net_spin_moment_mu_B": 0, "atoms": [{"atom": "Si172", "bonds_angstrom": {"O257": 1.626, "O250": 1.643, "O242": 1.652, "Si166": 2.446}, "bond_angles_degrees": [97.1, 103.7, 104.3, 107.1, 109.3, 133.3], "iao_charge": 1.38, "iao_charge_in_the_clean_stack": 1.83}, {"atom": "Si166", "bonds_angstrom": {"O220": 1.617, "O198": 1.628, "O251": 1.641, "Si172": 2.446}, "bond_angles_degrees": [93.3, 101.1, 105.8, 108.3, 112.4, 134.0], "iao_charge": 1.41, "iao_charge_in_the_clean_stack": 1.85}], "distances_across_the_defect_angstrom": {"Si172–Si166": 2.45}, "new_bonds_angstrom": {"Si166–Si172": 2.45}, "largest_move_of_a_host_atom_angstrom": {"within 5 Å": 0.35, "beyond": 0.3}, "included_correction_for_periodic_images_eV": 0.0, "near_atoms_angstrom": {"Si172": [1.25, 0.54, -0.27], "Si166": [-1.16, 0.86, -0.1], "O242": [2.23, -0.78, -0.13], "O198": [-2.37, 0.03, 0.61], "O220": [-1.02, 2.12, 0.91], "O257": [1.44, 1.2, -1.74], "O250": [1.87, 1.61, 0.82], "O251": [-1.66, 1.31, -1.6], "O228": [-0.3, -1.42, -2.64], "Si170": [3.57, -0.98, 0.8], "O235": [0.09, -3.6, 1.21], "Si173": [-0.15, -3.02, -2.36], "O231": [-1.16, -3.47, -1.18], "Si153": [1.33, 1.71, -3.28], "O249": [1.33, -3.28, -1.78], "Si165": [-0.86, 3.56, 1.52], "Si194": [3.23, 1.65, 1.71]}}, "change of HSE06's formation energy in a cell of twice the area, eV": 0.01}], "to_add_to_HSE06's_formation_energies_eV": {"with O from amorphous SiO₂ that is in equilibrium with the element Si": -4.29}, "charges_tried_and_not_held": {"r²SCAN": {"+2": "a hole lay in the stack's own filled states, wholly or in part", "+1": "a hole lay in the stack's own filled states, wholly or in part"}}, "agreement_of_the_functionals": {"formation_energies_of_one_sign": "1 of 1"}, "run_times": ["r²SCAN relaxation in our DFT code, 7 runs (264 to 265 atoms): 40 to 708 s each on 16 vCPUs (AMD EPYC, Intel Xeon).", "search of the defect's forms with the learned potential PET-MAD, 2 runs (264 atoms): 483 to 628 s each on 16 vCPUs (AMD EPYC).", "r²SCAN single point with a search for lower states in our DFT code, 2 runs (264 to 265 atoms): 95 to 102 s each on 16 vCPUs (AMD EPYC).", "r²SCAN rough single points on the proposed forms in our DFT code, 2 runs (264 atoms): 54 to 94 s each on 16 vCPUs (AMD EPYC 9755).", "relaxations with a learned potential, and not DFT, 2 runs (264 atoms): 5 to 13 s each on one shared H100.", "HSE06 relaxation in our DFT code, 2 runs (264 to 265 atoms): 244 to 261 s each on 16 vCPUs (AMD EPYC, Intel Xeon 6975P-C).", "HSE06 single point with a search for lower states in our DFT code (265 atoms): 29 s on one H200.", "HSE06 single point with a search for lower states in our DFT code (264 atoms): 1,118 s on 32 vCPUs (Intel Xeon).", "HISS single point with a search for lower states in our DFT code (264 atoms): 563 s on 32 vCPUs (Intel Xeon).", "HISS single point with a search for lower states in our DFT code (265 atoms): 60 s on one H100.", "TASK single point with a search for lower states in our DFT code, 2 runs (264 to 265 atoms): 78 to 141 s each on 16 vCPUs (AMD EPYC, Intel Xeon).", "HSE06 relaxation in our DFT code (530 atoms): 26 s on one H100.", "HSE06 relaxation in our DFT code (529 atoms): 1,110 s on 32 vCPUs (AMD EPYC 9755)."]}